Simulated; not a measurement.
{"formula": "ErPtAs", "space_group": "P6_3/mmc", "property": "orbital make-up of the electronic states", "method": {"name": "r²SCAN, with Löwdin's projections of the states", "program": "our DFT code", "known_error": "In our tests on 61 crystals, our DFT code and VASP agreed within 0.05 eV on a centre and 1 point on a share nine times in ten, but another choice of orbitals often changes a share by 10 to 60% of itself, and typically moves a centre by 0.1 eV, or by 0.3 for an early metal's d and 0.7 for a metal's p."}, "notes": ["Our DFT code projects the states on free atoms' orbitals, made orthogonal by Löwdin's method, and our own script averages over energy, so counts and shares are approximate.", "A shell's centre is the mean energy of the middle 80% of its filled states, over all its element's atoms, and its marks are the means around their 10% and 90% points. Its count includes its share of the bonds, so a formally empty shell has one too.", "Energies are from the Fermi level, and states are counted down to −12 eV, or −17 for Er 5d, As 4s and As 4p. A shell may have gaps between its marks, so its centre is a mean and needn't be a level. Weight in a distant band can pull a mark far out, and the centre too.", "Densities of states are of both spins, and are converged to about 5%, except beside narrow peaks and in dips. Those at the Fermi level are averaged over about 0.1 eV, so beside a steep edge they take in its tail.", "The rest of the states lies in shells that aren't named, such as most elements' outer s, or in no orbital, as between the atoms. Most metals' empty p shells aren't projected on, so their neighbours' counts and shares take in part of that weight.", "The d shell of Er is wide enough to take in part of the neighbours' states, so its weight in the filled states and at the Fermi level can be too high.", "These states are calculated without spin–orbit coupling, which would split Pt 5d.", "The remaining notes are on the crystal's structure and ground state.", "Er is calculated as trivalent, with its 4f electrons held in the core, so their moment and levels are left out. Its PAW file is pslibrary's, regenerated with an added f projector that was set by agreement with VASP.", "The ground state's values with spin–orbit coupling are our DFT code's without it, plus the changes that VASP finds in r²SCAN, since our DFT code can't add it with our PAW files that hold 4f electrons in the core."], "caution": "The crystal's structure or ground state is in some doubt; see the notes after the results.", "values": {"filled_shells": {"Er 5d": {"electrons_per_atom": 2.1, "centre_eV": -3.35, "lower_mark_eV": null, "upper_mark_eV": -0.7}, "Pt 5d": {"electrons_per_atom": 8.9, "centre_eV": -3.8, "lower_mark_eV": -5.7, "upper_mark_eV": -1.8}, "As 4s": {"electrons_per_atom": 1.5, "centre_eV": -12.07, "lower_mark_eV": -12.7, "upper_mark_eV": -6.8}, "As 4p": {"electrons_per_atom": 3.8, "centre_eV": -4.04, "lower_mark_eV": -6.6, "upper_mark_eV": -1.0}}, "states_at_the_fermi_level_per_eV_per_atom": 0.21, "mean_states_per_eV_per_atom_in_ranges_from_the_fermi_level": {"−1.5 to 0 eV": 0.5, "−0.3 to 0 eV": 0.2, "0 to 0.3 eV": 0.22, "0 to 1.5 eV": 0.31}, "shares_at_the_fermi_level_percent": {"Er 5d": 49, "As 4p": 16, "Pt 5d": 14, "As 4s": 2, "the rest": 20}, "states_at_the_fermi_level_per_eV_per_atom_of_its_element": {"Er 5d": 0.31, "Pt 5d": 0.086, "As 4s": 0.01, "As 4p": 0.097}}, "structure": {"cell": {"a": 4.25, "c": 15.052}, "sites": [["Er", "2a", 0, 0, 0], ["Er", "2b", 0, 0, 0.25], ["Pt", "4f", "1/3", "2/3", 0.1369], ["As", "4f", "1/3", "2/3", 0.6154]], "relaxed_in": "r²SCAN", "starting_structure": "a calculated one from the Materials Project"}, "ground_state": {"method": "r²SCAN", "program": "our DFT code", "energy_above_hull_meV_per_atom": 14, "magnetic_order_without_4f_moments": "none"}, "notes_on_the_results": {"notes": ["Part of Er 5d lies far down, among the s bands, which pull its lower mark down to −9.0 eV, so that isn't given as a value.", "Within 1.5 eV of the Fermi level the density of states, per eV and atom and averaged over about 0.1 eV, is highest (0.85) at −1.20 eV. Within 1.5 eV of the Fermi level it is lowest (0.18) at −0.25 eV.", "The remaining notes are on the crystal's structure and ground state.", "Learned potentials relaxed some other structures of this formula and put them higher, and DFT didn't calculate them, so one may still be lower."]}, "run_times": {"this_property": ["Our DFT code, r²SCAN single point with density of states (12 atoms, 300 k-points, 1,620-point k-mesh for the density of states): 25 s on 16 vCPUs (AMD EPYC)."]}}